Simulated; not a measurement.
{"formula": "MgTiIrAl", "space_group": "F-43m", "property": "infrared spectrum", "method": {"name": "r²SCAN, from the harmonic vibrations at Γ and the Born charges", "program": "dft", "known_error": "In our tests of r²SCAN on 200 measured infrared and Raman lines of 41 crystals, half of the frequencies were within 1.6% and nine in ten within 7%, soft ones worst, but no intensity was compared with a measurement."}, "notes": ["By symmetry, the optical modes are 3T2, seen in both Raman and infrared spectra.", "The lines are at their harmonic, transverse frequencies. Stability away from Γ wasn't calculated. Intensities are areas, averaged over directions and for a mole of the formula as it's written. A relative one has the largest as 100. Only the main shares of the kinetic energy are given.", "The values leave out spin–orbit coupling.", "The remaining notes are on the crystal's structure and ground state.", "In an intermetallic compound, boride, carbide or silicide of a transition metal, the gap in r²SCAN can be too wide as well as too narrow."], "structure": {"cell": {"a": 6.215}, "sites": [["Mg", "4a", 0, 0, 0], ["Ti", "4c", 0.25, 0.25, 0.25], ["Ir", "4b", 0.5, 0.5, 0.5], ["Al", "4d", 0.75, 0.75, 0.75]], "relaxed_in": "r²SCAN", "starting_structure": "a calculated one from the Open Quantum Materials Database"}, "values": {"infrared_active_lines": 3, "strongest_line_cm-1": 174, "its_intensity_km_per_mol": 1877, "total_intensity_km_per_mol": 1883, "highest_polar_longitudinal_frequency_cm-1": 373, "lines": [{"frequency_cm-1": 174, "symmetry": "T2", "relative_intensity": 100, "raman_active": true, "kinetic_energy": "Ir 33%, Mg 28%, Ti 26%"}, {"frequency_cm-1": 280, "symmetry": "T2", "relative_intensity": 0, "raman_active": true, "kinetic_energy": "Ti 48%, Al 48%"}, {"frequency_cm-1": 373, "symmetry": "T2", "relative_intensity": 0, "raman_active": true, "kinetic_energy": "Mg 60%, Al 29%"}]}, "ground_state": {"method": "r²SCAN", "program": "dft", "energy_above_hull_meV_per_atom": 7, "magnetic_order": "none"}, "notes_on_the_results": {"notes": ["The Born charges, as means over directions and each element's atoms, are 2.13 for Mg, 2.59 for Ti, −6.40 for Ir and 1.68 for Al. A flat surface's strongest phonon polariton, at which the permittivity is −1, lies at 238 cm⁻¹."]}, "run_times": {"this_property": ["r²SCAN DFPT Γ-point phonons, permittivity and Born charges with their ground state (4 atoms, 7×7×7 k-mesh, further k-points of its own for the field's response): 17 s on 4 vCPUs (Intel Xeon)."]}}